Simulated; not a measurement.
{"formula": "KCuZrSe3", "space_group": "Cmcm", "property": "point defect", "of": {"defect": "Cu on Zr's site"}, "method": {"name": "DD-RSH-CAM supercell at one k-point, with the atoms held where r²SCAN left them after a search in PBEsol, and corrected for its size", "program": "VASP 6.6.1, with our DFT code for the band gap and the permittivities, our DFT code for the step to the valence-band top, and pydefect 0.10.1 for the correction", "known_error": "This sort of defect wasn't checked systematically, but donors' levels deeper than 0.1 eV were 0.4 eV from measured ones on average, and anion vacancies' 0.2 eV. Any check of this hybrid's levels against measurement, here or in the notes, used r²SCAN's step from the supercell's highest filled level to the valence-band top. None was repeated with the hybrid's own step, which is used here. That step is calculated in our DFT code, and is taken to be the same in VASP."}, "notes": ["Each charge's spin was chosen at a k-point that splits degenerate levels, and in PBEsol unless another came close there, so a higher one may be the true one. Only the nearest neighbours are listed, so longer bonds may be left out.", "The remaining notes are on the crystal's structure and ground state.", "r²SCAN puts Cu's and Ag's filled d levels too high, so such a compound's gap is typically 0.6 to 1.1 eV too narrow, and can close."], "caution": "Some of these results are doubtful; see the notes after them.", "values": {"host_band_gap_eV": 1.26, "stable_charges": [0, -1, -2, -3], "further_charges_may_be_stable": true, "transition_levels": [{"charges": "0/-1", "above_valence_band_eV": null, "below_conduction_band_eV": null}, {"charges": "-1/-2", "above_valence_band_eV": null, "below_conduction_band_eV": null}, {"charges": "-2/-3", "above_valence_band_eV": 1.13, "below_conduction_band_eV": 0.12}]}, "structure": {"cell": {"a": 3.898, "b": 14.682, "c": 10.206}, "sites": [["K", "4c", 0, 0.2519, 0.25], ["Cu", "4c", 0, 0.5328, 0.25], ["Zr", "4a", 0, 0, 0], ["Se", "4c", 0, 0.9328, 0.25], ["Se", "8f", 0, 0.3765, 0.5541]], "relaxed_in": "r²SCAN", "starting_structure": "a calculated one from the Materials Project"}, "ground_state": {"method": "r²SCAN", "program": "our DFT code", "energy_above_hull_meV_per_atom": 0, "magnetic_order": "none"}, "notes_on_the_results": {"notes": ["Those differ slightly, which adds to the error of any difference between the runs, and can by itself fail a check.", "Charges from −1 to −3 were calculated, in a supercell of 60 atoms whose images lie 10.2 Å apart. There, at one mean-value k-point, away from Γ, VASP relaxed twelve defect structures with PBEsol, and then, with r²SCAN, the best at each charge that the defect held. A relaxation stops, often at its first step in the second functional, once it is predicted to gain under 4 meV more in the first or 8 meV in the second, and that gain is counted. One that runs out of steps may have up to 50 meV left. The size correction (after Kumagai and Oba) uses a static permittivity of 8 to 137 by axis, from our DFT code's perturbation theory with r²SCAN. That functional gives this crystal a direct gap of only 0.51 eV, so the permittivity is a rough one, from a coarse k-mesh that avoids the points of high symmetry.", "VASP then ran DD-RSH-CAM on four of the defect's structures and on the perfect cell, with the atoms held. Those are the states that were stable in r²SCAN or might become so, with any other spin that lay lowest in PBEsol but that neither of the two could hold, and the hybrid hasn't tested any other charge. The valence-band top is the perfect cell's highest level, moved by DD-RSH-CAM's own step from its k-point to the true top, and the gap of 1.3 eV is DD-RSH-CAM's by our DFT code. The step from the perfect cell's highest filled level to the valence-band top is 0.20 eV, by two DD-RSH-CAM runs in our DFT code on r²SCAN's structures: the perfect supercell at its one k-point, and the crystal's own cell on a k-mesh. Having only one k-point shifts that level, usually downwards through the exact exchange, and counting the step from it cancels that error. DD-RSH-CAM's share of exact exchange falls from 100% at short range to 11% at long range, which is the inverse of the crystal's electronic permittivity, and is half way between at 0.4 Å. Where a band edge is made of d levels whose shell isn't full, DD-RSH-CAM's gap can be far too wide: by 1 to 3 eV in the monoxides from MnO to NiO (Liu et al., 2020, J. Phys.: Condens. Matter 32, 015502). In our tests it is 0.7 eV too wide in TiO₂, whose shell is empty, and in LiCoO₂, whose cobalt has no moment, it is 6.5 eV where HSE06 gives 4.2. In our tests DD-RSH-CAM gives Cu₂O its measured gap, but makes those of CuCl, CuBr and CuI 0.5 to 0.8 eV too wide.", "A carrier is widely spread in the hybrid. In so small a cell its exchange with itself and the size correction then make its level too deep, so that isn't settled. In our tests such acceptors came out 0.15 to 0.35 eV deeper than measured.", "As the Fermi level rises through the gap, the defect's charge goes from 0 to −1, then −2, then −3. (0/−1) isn't settled: at a charge of 0, a further hole may well be held like the one before it, but this method can't show by how much. (−1/−2) isn't settled, and came out 0.17 eV above the valence-band top and 1.09 eV below the conduction-band bottom. (−2/−3) lies 1.13 eV above the valence-band top and 0.12 eV below the conduction-band bottom. It isn't known whether the defect can turn positive.", "Counting from the valence-band top, the study from r²SCAN's energies, in HSE06's gap of 1.0 eV, has (0/−1) not settled; (−1/−2) not settled; (−2/−3) at 0.45 eV. That puts (−2/−3) 0.56 eV below HSE06's conduction-band bottom. Not all of that study's levels are settled.", "At a charge of −3, it has 3 Se at 2.40 Å and 2 Cu at 2.62 Å, where Zr had 6 Se at 2.72 Å and 4 Cu at 3.25 Å (of which 2 Cu are now 4.29 Å away and 3 Se are now 3.52 to 3.78 Å away), and lies 1.2 Å off the site. At a charge of −2, with one unpaired electron and 81% of the atoms' spin on one Cu, it has 6 Se at 2.61 to 2.76 Å and 4 Cu at 3.32 to 3.37 Å, where Zr had 6 Se at 2.72 Å and 4 Cu at 3.25 Å. At a charge of −1, with two unpaired electrons and 40% of the atoms' spin on one Cu, it has 6 Se at 2.60 to 2.77 Å and 4 Cu at 3.31 to 3.37 Å, where Zr had 6 Se at 2.72 Å and 4 Cu at 3.25 Å.", "At a charge of −1 a carrier has a wide orbital, which in so small a cell gains up to 0.18 eV too much by exchange with itself, so it may be bound that much less.", "Where Cu has a partly filled d or f shell, its levels are less sure, since its structures and spins come from semilocal functionals, and a hybrid too can misplace such a shell. That near the conduction-band bottom, and at so high a charge, (−2/−3) may not lie in the gap at all, given the error of the correction for the cell's size. Not every starting structure settled in the search for a distortion that traps a hole at a charge of −3, so a lower state at a charge of −2 may have been missed."]}, "run_times": {"this_property": ["Our DFT code, r²SCAN DFPT permittivity and Born charges with their ground state (12 atoms, 144 k-points, further k-points of its own for the field's response): 4.6 min on 4 vCPUs (AMD EPYC 9R45).", "Our DFT code, RPA@r²SCAN dielectric matrix at one q-point with its ground state (12 atoms, 3 k-points, 1,218 empty bands, 150 eV screening cutoff): 19 s on 16 vCPUs (AMD EPYC).", "Our DFT code, DD-RSH-CAM single point (12 atoms, 81 k-points): 96 s on 16 vCPUs (AMD EPYC 9R45).", "Our DFT code, DD-RSH-CAM's screened stand-in single point with band energies (12 atoms, 81 k-points, bands at 3 k-points): 2.8 min on 16 vCPUs (AMD EPYC).", "Our DFT code, r²SCAN single point (12 atoms, 48 k-points): 15 s on 4 vCPUs (Intel Xeon Platinum 8488C).", "Our DFT code, HSE06 single point with band energies (12 atoms, 81 k-points, bands at 3 k-points): 5.0 min on 16 vCPUs (Intel Xeon).", "Our DFT code, r²SCAN single point with band energies (12 atoms, 81 k-points, bands at 4 k-points): 9 s on 4 vCPUs (AMD EPYC).", "Our DFT code, r²SCAN DFPT permittivity and Born charges with their ground state (12 atoms, 48 k-points): 2.6 min on 16 vCPUs (AMD EPYC).", "Our DFT code, r²SCAN DFPT Γ-point phonons with their ground state (12 atoms, 48 k-points): 41 min on 16 vCPUs (Intel Xeon).", "pydefect, finite-size charge corrections, 28 runs: 2 to 7 s each on 4 vCPUs, summing to 95 s.", "Our DFT code, DD-RSH-CAM single point of the perfect supercell for the step to the valence-band top (60 atoms, 1 k-point): 94 s on 16 vCPUs (Intel Xeon).", "Our DFT code, DD-RSH-CAM single point with band edges for the step to the valence-band top (12 atoms, 84 k-points): 97 s on 16 vCPUs (Intel Xeon).", "Its runs, timed or not, include those on the perfect crystal, and the semilocal search for the defect's structures."]}}